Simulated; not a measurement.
{"formula": "CaNpZr2O8", "space_group": "Cmmm", "property": "refractive index and optical absorption", "method": {"name": "r²SCAN by independent particles, moved to HSE06's gap, without excitons, local fields, phonons or spin–orbit coupling", "program": "our DFT code", "known_error": "We have no test on magnets, and in our tests on 54 other crystals with direct gaps over 1.2 eV, it missed the refractive index measured below the gap by 3% on average."}, "notes": ["In a magnet one shift for all transitions is crude, and those within an ion's own shell, which colour many such crystals, are missing. With Np, spin–orbit coupling could lower the edge by anything from almost nothing to about 1.2 eV, and no value from this spectrum is corrected for that. If p, d or f levels of Np form a band edge, spin–orbit coupling mixes them, which can brighten a weak or forbidden transition, though not one that parity forbids, and can shrink the spread between polarisations. r²SCAN misplaces the f levels of Np, so the transitions from or to them are unreliable.", "Spin–orbit coupling, which is left out, splits a partly filled f shell, and may change the gap and this spectrum markedly.", "The onsets share the error of HSE06's gap. We have no test on such magnets, and in our tests on four magnetic dioxides of actinides HSE06 missed the measured gap by 0.3 eV on average.", "The remaining notes are on the crystal's structure and ground state.", "A partly filled 5f shell has several states in r²SCAN, and a calculation can end in one that is up to 0.1 eV per atom above the lowest, with another gap and another ranking of the magnetic orders.", "The ground state's moments on neptunium are the spins alone, without the orbital moments that spin–orbit coupling brings. The real moments on neptunium, and their order, may be quite different, or they may vanish.", "r²SCAN puts the filled 5f levels of neptunium too high and the empty ones too low, so the real gap may be much wider than r²SCAN's, as it was by 1.5 to 2 eV in our tests of three dioxides.", "With spin–orbit coupling a gap in r²SCAN is usually too narrow, so it needn't be nearer the real one than the gap without.", "r²SCAN can choose the wrong magnetic order, or give one to a crystal that really has none."], "caution": "Some of these results are doubtful; see the notes after them.", "structure": {"cell": {"a": 6.983, "b": 7.069, "c": 6.657}, "sites": [["Ca", "2a", 0, 0, 0], ["Np", "2d", 0, 0, 0.5], ["Zr", "4l", 0, 0.5, 0.2417], ["O", "4i", 0, 0.321, 0], ["O", "4j", 0, 0.3035, 0.5], ["O", "8o", 0.1994, 0, 0.2777]], "relaxed_in": "r²SCAN", "starting_structure": "a calculated one from the Alexandria database"}, "values": {"refractive_index_at_long_wavelengths": 2.09, "electronic_permittivity": 4.36, "refractive_index_at_589_nm": 2.15, "refractive_index_at_589_nm_by_polarisation": {"along a": 2.14, "along b": 2.11, "along c": 2.2}, "birefringence_at_long_wavelengths": 0.097, "birefringence_at_589_nm": 0.09, "abbe_number": 25, "onset_of_direct_absorption_at_1_per_μm_eV": 4.08, "onset_above_band_gap_eV": 0.49, "onset_of_direct_absorption_at_10_per_μm_eV": 4.51, "direct_absorption_at_589_nm_per_μm": 0, "efficiency_of_an_ideal_solar_cell_0.5_μm_thick_by_direct_absorption_percent": 0.2}, "ground_state": {"method": "r²SCAN", "program": "our DFT code", "energy_above_hull_meV_per_atom": 83, "magnetic_order": "antiferromagnetic"}, "repeats": [{"of": "an absorption spectrum", "report": ["Optical spectrum by independent particles, in VASP with r²SCAN, on the structure that r²SCAN relaxed in our DFT code, without excitons, local fields, phonons or spin–orbit coupling. It takes from our DFT code what the highest bands add to ε₁. VASP's own direct gap at our DFT code's k-point is 2.11 eV, against 2.12 in our DFT code. VASP's spectrum is moved to the first run's gaps in HSE06, which weren't repeated here.", "It gives: Kane energy of the transition across the least direct gap, 0.00 eV; photon energy at which absorption reaches 1 per μm, 4.11 eV; height of the onset of absorption above the band gap, 0.51 eV; absorption coefficient at 589 nm, 0.00 per μm; refractive index at 589 nm, 2.15; birefringence at 589 nm, 0.091; electronic permittivity by independent particles, 4.36; Abbe number, 25.1; long-wave birefringence by independent particles, 0.098; limiting solar efficiency of a film 500 nm thick, 0.2%."]}], "notes_on_the_results": {"notes": ["Every transition is moved up by 1.54 eV, which makes the least direct gap 3.66 eV, as in HSE06. The band gap in HSE06 is 3.59 eV, and without phonons nothing is absorbed between the two.", "The transition across r²SCAN's least direct gap is forbidden or nearly so: its Kane energy 2|p|²/m is under 0.01 eV. The first transition at that point whose mean Kane energy is 1 eV or more lies 2.94 eV higher.", "Direct absorption that is under 1 per μm, but can still matter in a thick piece, begins at the least direct gap of 3.66 eV.", "Some polarisation reaches 1 per μm at 3.71 eV, but from 3.82 to 4.06 eV none does, and only at 4.38 eV do they all. By axis, it is first reached at 4.37 eV along a, 3.71 eV along b and 4.15 eV along c. In between, the strongest absorption falls back to 0.17 per μm, at 3.98 eV.", "Up to 11 eV, the mean ε₂, smoothed by 0.1 eV, has peaks of 3.6 at 5.1 eV, 5.9 at 7.7 eV and 3.4 at 9.6 eV.", "A weaker band lies below the main absorption, and the onset at 1 per μm may be either's."]}, "run_times": {"this_property": ["Our DFT code, HSE06 single point with band energies, 2 runs (24 atoms, 30 k-points, bands at 8 k-points, spin-polarised): 8.0 to 12 min each on 16 vCPUs (Intel Xeon).", "Our DFT code, PBEsol+U single point, 2 runs (24 atoms, 12 k-points, spin-polarised): 26 to 30 s each on 4 vCPUs (Intel Xeon).", "Our DFT code, PBEsol+U search for the lowest filling of the orbitals (24 atoms, 12 k-points, spin-polarised, light settings): 63 s on 4 vCPUs (Intel Xeon).", "Our DFT code, r²SCAN single point with independent-particle optics, 2 runs (24 atoms, 128 k-points, spin-polarised): 89 s (1 k-point for the optics, 89 empty bands) and 20 min (125 empty bands, k·p interpolation between the k-points) on 16 vCPUs (Intel Xeon).", "Together these used 11 vCPU-hours."]}}